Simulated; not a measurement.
{"formula": "C15H17N5S2", "space_group": "P-1", "property": "band gap", "method": {"name": "HSE06, without phonons or spin–orbit coupling, but for the values that name the coupling", "program": "dft", "known_error": ""}, "notes": ["HSE06's band edges were sought on its k-mesh, at points where the ground state's bands lie at or near their edges, and where its own levels pointed to a narrower gap. So a place that symmetry doesn't fix is usually taken from those bands, and is only rough.", "Coordinates of k are in the reciprocal axes of the conventional cell."], "values": {"band_gap_eV": 2.93, "gap_type": "indirect", "valence_top_at": "zone-boundary point k = (0.5, 0.5, 0)", "conduction_bottom_at": "near k = (0.22, 0.01, 0.08)", "least_direct_gap_eV": 2.96, "least_direct_gap_at": "zone-boundary point k = (0.5, 0, 0.5)", "band_gap_with_spin_orbit_eV": 2.93}, "structure": {"cell": {"a": 7.6, "b": 8.24, "c": 13.8, "alpha": 73.65, "beta": 81.55, "gamma": 63.84}, "sites": [["C", "2i", 0.0153, 0.2291, 0.475], ["C", "2i", 0.0233, 0.279, 0.7254], ["C", "2i", 0.0399, 0.6962, 0.3766], ["C", "2i", 0.1231, 0.1343, 0.3938], ["C", "2i", 0.1788, 0.227, 0.9418], ["C", "2i", 0.2109, 0.5623, 0.4225], ["C", "2i", 0.2605, 0.3236, 0.0785], ["C", "2i", 0.3139, 0.858, 0.063], ["C", "2i", 0.3143, 1.0022, 0.0992], ["C", "2i", 0.3793, 0.7063, 0.7224], ["C", "2i", 0.3703, 0.6796, 0.1238], ["C", "2i", 0.3769, 0.4231, 0.3822], ["C", "2i", 0.3756, 0.9564, 0.1989], ["C", "2i", 0.4242, 0.639, 0.2228], ["C", "2i", 0.4279, 0.7781, 0.2597], ["H", "2i", 0.0132, 0.1559, 0.7778], ["H", "2i", 0.0302, 0.1059, 0.3537], ["H", "2i", 0.0355, 0.2219, 0.9481], ["H", "2i", 0.0649, 0.5998, 0.2442], ["H", "2i", 0.1766, 0.2568, 0.721], ["H", "2i", 0.1509, 0.3557, 0.14], ["H", "2i", 0.1632, 0.3669, 0.9024], ["H", "2i", 0.2473, 0.0051, 0.4255], ["H", "2i", 0.1805, 0.2235, 0.3375], ["H", "2i", 0.2272, 0.4488, 0.0172], ["H", "2i", 0.2769, 0.1323, 0.8959], ["H", "2i", 0.2705, 0.8847, -0.0132], ["H", "2i", 0.2871, 0.9678, 0.6125], ["H", "2i", 0.3703, 0.571, 0.0943], ["H", "2i", 0.3825, 0.0611, 0.229], ["H", "2i", 0.4055, 0.2835, 0.1063], ["H", "2i", 0.4709, 0.7474, 0.3367], ["N", "2i", 0.0836, 0.1879, 0.5647], ["N", "2i", 0.2599, 0.1784, 0.0398], ["N", "2i", 0.3886, 0.8296, 0.6353], ["N", "2i", 0.466, 0.2475, 0.4299], ["N", "2i", 0.4658, 0.4594, 0.2886], ["S", "2i", 0.2162, 0.7448, 0.8183], ["S", "2i", 0.2115, 0.5847, 0.5431]], "relaxed_in": "r²SCAN+rVV10", "starting_structure": "a measured one from the Crystallography Open Database"}, "ground_state": {"method": "r²SCAN+rVV10", "program": "dft", "energy_above_hull_meV_per_atom": 202, "band_gap_eV": 2.19, "magnetic_order": "none"}, "notes_on_the_results": {"notes": ["Spin–orbit coupling doesn't change the gap in r²SCAN on this structure, and so is taken not to change HSE06's."]}, "run_times": {"this_property": ["HSE06 single point with band energies (78 atoms, 12 k-points, bands at 7 k-points): 63 s on 32 vCPUs (Intel Xeon).", "r²SCAN single point, 2 runs (78 atoms): 13 s (18 k-points) and 21 s (75 k-points) on 16 vCPUs.", "r²SCAN single point with band energies, 2 runs (78 atoms, 18 k-points): 44 s (bands at 68 k-points) and 50 s (bands at 66 k-points) on 16 vCPUs (Intel Xeon).", "r²SCAN+SOC single point with band energies (78 atoms, 18 k-points, with a search for the band edges over many further k-points): 27 s on 16 vCPUs (AMD EPYC).", "Together these used 75 vCPU-minutes.", "Of these, the runs added for a study of the band edges with spin–orbit coupling (methods run: r²SCAN, r²SCAN+SOC) used 41 vCPU-minutes.", "A calculation may also rest on runs that weren't added for it."]}}